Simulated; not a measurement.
{"formula": "Cu6CrO8", "space_group": "Fm-3m", "property": "magnetic ground state among collinear orders", "method": {"name": "r²SCAN+U (U = 3 eV on Cu and 1 eV on Cr)", "program": "dft", "known_error": "On oxides and halides with a U in our tests, it told rightly whether a magnet has a net moment or is an antiferromagnet in 158 of 184, missed measured ordered moments by 0.3 μB on average, and gave an order to 10 of 11 that really have none. Its competing phases and elements may have used any of our builds. Put on one zero, their energies agreed within 0.13 meV per atom in nine of ten, but about one magnetic run in fifty ended in another state."}, "notes": ["The moments are spins alone, and a site's is that within a sphere whose radius is about 0.4 of its atom's shortest bond.", "In our tests on ten oxides and oxychlorides of divalent Cu, the gap in r²SCAN with a U missed measured ones by 0.4 eV on average, and was from 1.0 too narrow to 0.4 too wide."], "caution": "Some of these results are doubtful; see the notes after them.", "values": {"magnetic_order": "antiferromagnetic", "kind_of_order_is_decided_in_this_method": true, "net_moment_μB_per_formula_unit": 0.0, "site_moments_μB": {"Cu": [0.62, -0.62], "Cr": [2.11, -2.11], "O": [0.17, -0.17, 0.12, -0.12, 0.03, -0.03]}, "list_of_orders": [{"order": "the ground state's order (spins opposed in 5/12 of the Cu–Cu pairs at 3.19 Å and 1/4 of the Cr–Cu pairs at 3.19 Å)", "energy_meV_per_magnetic_atom": -32}, {"order": "spins opposed in 5/12 of the Cu–Cu pairs at 3.19 Å and 3/4 of the Cr–Cu pairs at 3.19 Å", "energy_meV_per_magnetic_atom": -26}, {"order": "spins opposed in 1/3 of the Cu–Cu pairs at 3.19 Å and 1/3 of the Cr–Cu pairs at 3.19 Å", "energy_meV_per_magnetic_atom": -23}, {"order": "parallel spins", "energy_meV_per_magnetic_atom": 0}, {"order": "Cr opposed to Cu (spins opposed in none of the Cu–Cu pairs at 3.19 Å and all of the Cr–Cu pairs at 3.19 Å)", "energy_meV_per_magnetic_atom": 12.0}]}, "structure": {"cell": {"a": 9.028}, "sites": [["Cu", "24d", 0, 0.25, 0.25], ["Cr", "4a", 0, 0, 0], ["O", "32f", 0.1351, 0.1351, 0.1351]], "relaxed_in": "r²SCAN+U (U = 3 eV on Cu and 1 eV on Cr)", "starting_structure": "a calculated one, made by putting other elements into a structure from the Materials Project or the Crystallography Open Database and relaxing it with the learned potential PET-OMat"}, "ground_state": {"method": "r²SCAN+U", "program": "dft", "energy_above_hull_meV_per_atom": 118}, "notes_on_the_results": {"notes": ["By their coarse meshes of k-points, the list's energies can be several meV off.", "Spins are opposed in 1/4 of the Cr–Cu pairs at 3.19 Å and in 5/12 of the Cu–Cu pairs at 3.19 Å.", "This is the lowest state found from seven collinear starts. The list's distances and energies, per Cu or Cr atom, are from rougher runs with fewer k-points, on the structure relaxed from parallel spins. With the two compared states relaxed and with the full k-points, this state lies 34 meV per Cu or Cr atom below parallel spins. The list leaves out further states, from −17.9 up.", "In its magnetic order, a distortion strains the crystal by up to 0.4% and shifts atoms by up to 0.03 Å, which is averaged out in the structure that is given. Before that averaging, Cr has 8 O at 2.09 to 2.13 Å.", "The electrons with a U may settle in several states, and this is the lowest that a search found in this cell."]}}